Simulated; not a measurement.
{"material": "amorphous LaAlO₃", "defect": "Cl in place of O", "method": "These results are calculated by density functional theory, in the hybrid HSE06 unless a key names another functional. The film is modelled by 6 periodic cells, with no surface, which were chosen from 8 for a low energy and a wide gap. First the learned potential PET-MAD-S 1.6 quenched them from the melt at about 60 K/ps, with springs to keep hot anions from pairing. r²SCAN then aged each by keeping whichever of over 100 local disturbances lowered it, and r²SCAN+rVV10 relaxed it to zero stress. Plain r²SCAN then relaxed its atoms once more. Each site is a random O atom of a cell. The film only relaxes about the defect, and isn't melted or annealed with it, so an impurity that was there during growth may be bonded otherwise. Our plane-wave PAW DFT code relaxed each charge at fixed volume and spin, first in r²SCAN (500 eV) from distorted starts and from the neighbouring charges' structures, and then in HSE06 (450 eV) from the best of those, at the k-point (¼, ¼, ¼), with Γ too for the band edges. Spin–orbit coupling and zero-point motion are left out. Charged cells have Kumagai and Oba's correction, and vertical levels that of Gake et al., both in our own code, with the film's dielectric constants from perturbation theory in r²SCAN, at Γ in one to three of its cells.", "known_error": "In our tests, mostly on vacancies, H and main-group guests in oxides and nitrides, a site's thermodynamic level in HSE06 moved by 0.05 eV in VASP at the same structures (root mean square), by 0.2 in a cell four times as large, and by 0.2 with 60% more starts, which moved a mean of six sites by 0.1. Most hardly moved, and a few by 1 eV or more. Those starts moved HSE06's vertical levels by 0.4 eV, and formation energies in both HSE06 and r²SCAN by 0.2, apart from two sites in Si₃N₄. Where we compared them, HSE06's gaps of such cells lay from about 1.5 eV under measured ones (SiO₂ and AlN) to about 1 over (Nb₂O₅), so whether a level near an edge is in a real film's gap isn't settled.", "check_against_measurements": "In HSE06, eleven vertical levels in amorphous oxides were 0.9 eV from measured absorption, photoemission and detrapping energies (root mean square), which misses our bar of 0.6, though an absorption also has the attraction that these leave out. The error in a change was 1.2 eV, against 2.1 for predicting none. HSE06's thermodynamic levels in two silicate glasses failed against redox potentials in melts: under 80% of pairs were in order, and changes were worse than predicting none. A melt compensates each charge and these cells don't, and the errors follow the defect's charge, by about 1 eV for each unit.", "definitions": "A level is the Fermi level at which two relaxed charges are equal in energy, whatever barrier lies between them. A vertical level keeps the atoms of its first charge, and has no attraction between electron and hole. Each method's edges are its own highest filled and lowest empty levels of the same cell with nothing added. They can be tail states, and they and the film's own traps can lie on the miscoordinated atoms that a fast quench leaves. U is the level at which a charge gains an electron less that at which it loses one. It is given only at sites where every carrier is on or beside the defect, so its mean needn't be the difference of the mean levels. A carrier counts as spread if under about half of it lies in a sphere of 15 atoms' volume. So small a cell can't hold a shallow, hydrogen-like state. A state with no unpaired electron is spin-restricted. Each method has its own state of each charge, which is the lowest that it found, except that one with a spread carrier has to be 0.7 eV lower to count, and one with a carrier trapped elsewhere 0.5 eV. Charges that weren't tried can be lower, as the film itself can trap further carriers. A bond is any contact within 0.45 Å of the covalent radii's sum that no third atom bridges at over 80°. Formation energies have the Fermi level at the method's own valence edge, and exchange atoms with Cl₂ molecules and O₂ molecules. They leave out what the glass itself gained, where undoing the defect shows a gain. An atom's spin or share is that in its Voronoi cell.", "charges_tried": ["+1", "0", "−1"], "site": "3 of 6", "place_angstrom": [3.8, 11.29, 3.76], "bonds_of_the_O_that_was_there_in_r2scan": "Al at 1.75, La at 2.57, La at 2.61, La at 2.69, La at 2.75 Å", "the_host_cells_atoms_by_number_of_bonds_in_r2scan": {"Al": {"4": 19, "5": 2}, "La": {"6": 5, "7": 14, "8": 1, "9": 1}, "O": {"3": 23, "4": 38, "5": 2}}, "structure_before_relaxing_made_from_the_r2scan_host": {"lattice_angstrom": [[11.332, 0.289, -0.009], [0.288, 11.696, -0.043], [-0.014, -0.048, 11.391]], "positions_angstrom": {"Al1": [4.22, 6.89, 7.41], "Al2": [6.36, 9.76, 7.39], "Al3": [9.14, 10.61, 2.64], "Al4": [6.61, 5.69, 11.42], "Al5": [6.02, 2.15, 4.17], "Al6": [5.39, 3.03, 1.18], "Al7": [9.27, 9.07, 5.25], "Al8": [6.73, 0.78, 8.24], "Al9": [10.69, 9.24, 0.41], "Al10": [2.46, 10.74, 2.76], "Al11": [7.41, 11.11, 5.25], "Al12": [1.83, 2.21, 9.28], "Al13": [9.64, 5.77, 4.71], "Al14": [2.27, 3.76, 0.57], "Al15": [2.52, 9.67, 0.08], "Al16": [8.37, 2.14, 6.21], "Al17": [7.69, 10.4, 10.29], "Al18": [0.33, 8.42, 3.4], "Al19": [1.83, 5.72, 2.81], "Al20": [10.42, 1.6, 8.35], "Al21": [4.08, 7.48, 1.73], "La22": [7.16, 7.53, 2.71], "La23": [0.74, 7.24, 6.71], "La24": [10.28, 5.28, 1.05], "La25": [4.07, 8.84, 4.82], "La26": [1.41, 10.44, 8.62], "La27": [11.18, 1.09, 0.65], "La28": [5.16, 8.24, 10.09], "La29": [1.58, 6.44, 10.12], "La30": [5.7, 11.02, 2.06], "La31": [7.32, 6.85, 6.57], "La32": [8.86, 7.44, 9.9], "La33": [4.57, 4.0, 8.62], "La34": [3.71, 0.55, 6.22], "La35": [1.33, 3.65, 6.16], "La36": [4.19, 0.34, 10.24], "La37": [10.05, 4.83, 7.87], "La38": [11.36, 0.13, 5.2], "La39": [4.44, 5.01, 4.81], "La40": [2.5, 2.06, 3.14], "La41": [8.19, 2.7, 10.36], "La42": [8.75, 2.63, 3.09], "O43": [0.9, 5.41, 8.15], "O44": [11.14, 5.66, 5.6], "O45": [5.4, 5.62, 7.05], "O46": [6.68, 6.4, 9.81], "O47": [0.99, 8.23, 8.74], "O48": [1.59, 5.32, 1.06], "O49": [2.4, 3.65, 10.2], "O50": [7.17, 2.9, 5.22], "O51": [5.68, 11.31, 8.11], "O52": [2.44, 10.52, 6.48], "O53": [1.12, 2.66, 1.25], "O54": [5.78, 10.42, 5.69], "O55": [2.11, 4.34, 3.9], "O56": [7.66, 9.73, 2.36], "O57": [4.38, 2.38, 4.61], "O58": [1.89, 9.23, 3.41], "O59": [7.91, 9.44, 6.34], "O60": [3.21, 10.84, 1.17], "O61": [9.77, 1.91, 5.15], "O62": [5.22, 8.37, 7.45], "O63": [3.37, 9.92, 9.95], "O64": [4.96, 8.77, 2.56], "O65": [3.75, 3.53, 1.46], "O66": [8.91, 7.47, 4.58], "O67": [0.89, 0.22, 2.89], "O68": [9.0, 2.55, 7.82], "O69": [10.5, 9.46, 2.22], "O70": [1.67, 1.52, 5.32], "O71": [3.71, 6.55, 9.04], "O72": [6.22, 3.98, 11.37], "O73": [3.38, 6.54, 3.02], "O74": [3.4, 4.09, 6.66], "O75": [10.83, 7.5, 11.33], "O76": [9.23, 0.47, 2.06], "O77": [9.17, 9.74, -0.37], "O78": [10.13, 1.41, 10.04], "O79": [1.7, 0.75, 10.23], "O80": [11.07, 11.86, 7.42], "O81": [11.04, 9.12, 5.07], "O82": [8.59, 5.1, 5.97], "O83": [5.89, 6.99, 4.61], "O84": [8.08, 6.33, 0.85], "O85": [9.42, 4.93, 10.08], "O86": [7.49, 0.6, 6.64], "O87": [9.46, 3.07, 0.93], "O88": [0.76, 9.86, 11.37], "O89": [0.43, 2.48, 8.23], "O90": [7.25, 9.23, 8.97], "O91": [6.58, 0.5, 3.95], "O92": [6.18, 2.37, 8.69], "O93": [3.1, 7.04, 6.08], "O94": [7.56, 0.32, 9.71], "O95": [3.06, 8.03, 0.41], "O96": [5.42, 6.73, 0.87], "O97": [9.02, 10.65, 4.44], "O98": [5.25, 1.35, 0.69], "O99": [0.45, 6.73, 3.13], "O100": [9.46, 4.92, 3.2], "O101": [3.29, 1.79, 8.36], "O102": [9.52, 7.13, 7.76], "O103": [6.15, 10.3, -0.23], "O104": [6.32, 3.06, 2.68], "Cl105": [3.8, 11.29, 3.76]}}, "gap_in_hse06_ev": 5.32, "gap_in_r2scan_ev": 4.25, "levels": [{"charges": "+1/0", "above_valence_edge_in_hse06_ev": 5.03, "below_conduction_edge_in_hse06_ev": 0.29, "above_valence_edge_in_r2scan_ev": 4.09, "notes_on_hse06": ["Here the spin changes on the atoms beside the Cl, and hardly on the Cl itself."]}, {"charges": "0/−1", "above_valence_edge_in_hse06_ev": 4.31, "below_conduction_edge_in_hse06_ev": 1.02, "above_valence_edge_in_r2scan_ev": 3.72, "notes_on_hse06": ["Here the spin changes on the atoms beside the Cl, and hardly on the Cl itself."]}, {"charges": "+1/−1", "above_valence_edge_in_hse06_ev": 4.67, "below_conduction_edge_in_hse06_ev": 0.65, "above_valence_edge_in_r2scan_ev": 3.91}], "vertical_levels": [{"from_charge": "0", "to_charge": "+1", "above_valence_edge_in_hse06_ev": 3.78, "below_conduction_edge_in_hse06_ev": 1.54}, {"from_charge": "−1", "to_charge": "0", "above_valence_edge_in_hse06_ev": 1.98, "below_conduction_edge_in_hse06_ev": 3.35}], "u_by_charge_in_hse06_ev": {"0": -0.72}, "states_in_hse06": [{"charge": "+1", "unpaired_electrons": 0, "lowest_of_the_charges_tried_at_fermi_levels": "below 4.67 eV", "formation_energy_in_hse06_ev": 0.08, "formation_energy_in_r2scan_ev": 0.82, "correction_included_in_hse06_ev": 0.19, "bonds_of_the_added_Cl": "Al at 2.23, La at 2.85, La at 2.86, La at 2.91, La at 2.92 Å", "unpaired_electrons_tried_in_either_method": [0], "starts": {"HSE06": 2, "r²SCAN": 9}, "largest_force_ev_per_angstrom": 0.036, "relaxed_positions_of_atoms_that_moved_over_0.15_angstrom": {"Al10": [2.22, 10.69, 2.55], "La25": [4.2, 8.63, 4.78], "La30": [5.94, 10.96, 1.86], "La34": [3.66, 0.81, 6.49], "La35": [1.39, 3.79, 6.24], "La39": [4.54, 4.9, 4.88], "La40": [2.37, 2.22, 3.17], "O49": [2.29, 3.75, 10.23], "O52": [2.36, 10.87, 6.67], "O53": [0.98, 2.82, 1.29], "O56": [7.77, 9.65, 2.28], "O65": [3.71, 3.37, 1.39], "O74": [3.53, 3.87, 6.7], "O98": [5.39, 1.31, 0.61], "O101": [3.32, 1.86, 8.58], "Cl105": [3.9, 11.38, 3.83]}}, {"charge": "0", "unpaired_electrons": 1, "carriers": "on or beside the defect", "formation_energy_in_hse06_ev": 5.11, "formation_energy_in_r2scan_ev": 4.92, "bonds_of_the_added_Cl": "Al at 2.22, La at 2.81, La at 2.85, La at 2.87, La at 2.88 Å", "atoms_with_most_spin": [{"atom": "La40", "spin": 0.23, "from_the_added_atom_angstrom": 2.9, "bonds": "O at 2.42, O at 2.44, O at 2.46, O at 2.47, O at 2.50, O at 2.55, Cl at 2.88 Å"}, {"atom": "La30", "spin": 0.18, "from_the_added_atom_angstrom": 2.9, "bonds": "O at 2.33, O at 2.35, O at 2.47, O at 2.50, O at 2.60, O at 2.73, Cl at 2.87 Å"}], "other_minima": [{"uncorrected_energy_over_this_in_hse06_ev": -0.36, "unpaired_electrons": 1, "carriers": "some trapped elsewhere in the film"}], "unpaired_electrons_tried_in_either_method": [1], "starts": {"HSE06": 2, "r²SCAN": 24}, "largest_force_ev_per_angstrom": 0.018, "relaxed_positions_of_atoms_that_moved_over_0.15_angstrom": {"Al5": [5.93, 2.05, 4.08], "Al10": [2.22, 10.66, 2.54], "La25": [4.22, 8.57, 4.75], "La26": [1.25, 10.5, 8.73], "La27": [11.11, 1.23, 0.67], "La30": [5.89, 11.04, 1.86], "La34": [3.63, 0.73, 6.5], "La38": [11.4, 0.23, 5.31], "La39": [4.6, 4.85, 4.91], "La41": [7.96, 2.4, 10.51], "O48": [1.74, 5.38, 1.09], "O49": [2.21, 3.76, 10.17], "O52": [2.28, 10.84, 6.7], "O53": [0.98, 2.83, 1.31], "O55": [2.31, 4.4, 3.92], "O65": [3.73, 3.25, 1.17], "O74": [3.48, 3.96, 6.74], "O85": [9.8, 5.19, 10.12], "O94": [7.66, 0.22, 9.55], "O98": [5.85, 1.41, 0.34], "O101": [3.29, 1.84, 8.56], "Cl105": [3.88, 11.27, 3.89]}}, {"charge": "−1", "unpaired_electrons": 0, "carriers": "on or beside the defect", "lowest_of_the_charges_tried_at_fermi_levels": "above 4.67 eV", "formation_energy_in_hse06_ev": 9.41, "formation_energy_in_r2scan_ev": 8.64, "correction_included_in_hse06_ev": 0.0, "bonds_of_the_added_Cl": "Al at 2.35, La at 2.78, La at 2.80, La at 2.86, La at 2.90 Å", "shortest_new_or_shortened_unbridged_contacts_between_the_films_cations": ["Al10–Al15 at 2.44 Å"], "other_minima": [{"uncorrected_energy_over_this_in_hse06_ev": 0.66, "unpaired_electrons": 2, "carriers": "some trapped elsewhere in the film"}, {"uncorrected_energy_over_this_in_hse06_ev": 0.84, "unpaired_electrons": 0, "carriers": "some trapped elsewhere in the film"}], "unpaired_electrons_tried_in_either_method": [0, 2], "starts": {"HSE06": 3, "r²SCAN": 31}, "largest_force_ev_per_angstrom": 0.03, "relaxed_positions_of_atoms_that_moved_over_0.15_angstrom": {"Al10": [2.38, 10.72, 2.38], "Al15": [2.33, 9.54, 0.24], "Al18": [0.41, 8.55, 3.48], "La25": [4.15, 8.67, 4.77], "La26": [1.35, 10.44, 8.76], "La30": [5.95, 11.14, 1.9], "La34": [3.71, 0.84, 6.57], "La36": [4.04, 0.43, 10.53], "La38": [11.61, 0.13, 5.28], "La41": [8.07, 2.53, 10.43], "O47": [1.14, 8.18, 8.61], "O49": [2.2, 3.82, 10.23], "O52": [2.46, 10.89, 6.75], "O53": [1.01, 2.8, 1.3], "O55": [2.26, 4.42, 3.93], "O58": [1.88, 9.49, 3.71], "O60": [3.67, 11.92, 1.41], "O63": [3.3, 10.02, 10.21], "O65": [3.78, 3.32, 1.22], "O74": [3.48, 3.88, 6.73], "O79": [1.58, 0.86, 10.3], "O88": [0.61, 9.77, 11.11], "O94": [7.66, 0.26, 9.6], "O95": [3.06, 7.89, 0.29], "O98": [5.88, 1.46, 0.43], "O99": [0.61, 6.86, 3.29], "O101": [3.33, 1.91, 8.67], "Cl105": [3.96, 11.34, 4.0]}}]}